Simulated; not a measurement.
{"formula": "Sr2MgH6", "space_group": "P-3m1", "property": "point defect", "of": {"defect": "H vacancy"}, "method": {"name": "HSE06 supercell at one k-point, with the atoms held where r²SCAN left them after a search in PBEsol, and corrected for its size", "program": "VASP 6.6.1, with our DFT code for the band gap and the permittivities, and pydefect 0.10.1 for the correction", "known_error": "Seven anion vacancies' levels were 0.5 eV from measured ones on average."}, "notes": ["Charges from +1 to −1 were calculated, in a supercell of 54 atoms whose images lie 9.5 Å apart. There, at one mean-value k-point, away from Γ, VASP relaxed five defect structures with PBEsol, and then, with r²SCAN, the best at each charge that the defect held. A relaxation stops, often at its first step in the second functional, once it is predicted to gain under 4 meV more in the first or 8 meV in the second, and that gain is counted. One that runs out of steps may have up to 50 meV left. The size correction (after Kumagai and Oba) uses a static permittivity of 11.9 to 17.2 by axis.", "The remaining notes are on the crystal's structure and ground state.", "The gap in r²SCAN is typically 20 to 30% too narrow, by our tests."], "caution": "Some of these results are doubtful; see the notes after them.", "values": {"host_band_gap_eV": 3.72, "stable_charges": [1, 0, -1], "transition_levels": [{"charges": "+1/0", "above_valence_band_eV": 2.58, "below_conduction_band_eV": 1.14}, {"charges": "0/-1", "above_valence_band_eV": 3.13, "below_conduction_band_eV": 0.59}]}, "structure": {"cell": {"a": 5.471, "c": 4.187}, "sites": [["Sr", "2d", "1/3", "2/3", 0.2636], ["Mg", "1a", 0, 0, 0], ["H", "6i", 0.1767, 0.8233, 0.7652]], "relaxed_in": "r²SCAN", "starting_structure": "a calculated one from the Materials Project"}, "ground_state": {"method": "r²SCAN", "program": "our DFT code", "energy_above_hull_meV_per_atom": 5, "magnetic_order": "none"}, "notes_on_the_results": {"notes": ["VASP then ran HSE06 on three of the defect's structures and on the perfect cell, with the atoms held. Those are the states that were stable in r²SCAN or might become so, and the hybrid hasn't tested any other charge. The valence-band top is the perfect cell's highest level, moved by r²SCAN's step from its k-point to the true top, and the gap of 3.7 eV is HSE06's by our DFT code.", "As the Fermi level rises through the gap, the defect's charge goes from +1 to 0, then −1. (+1/0) lies 2.58 eV above the valence-band top and 1.14 eV below the conduction-band bottom. (0/−1) lies 3.13 eV above the valence-band top and 0.59 eV below the conduction-band bottom.", "Counting from the valence-band top, the study from r²SCAN's energies, in the same gap, has (+1/0) at 2.56 eV; (0/−1) at 3.21 eV.", "At a charge of +1, its nearest Mg (at first 1.94 Å away) moves about 0.15 Å outwards. At a charge of 0, with one unpaired electron and 68% of the atoms' spin on one Mg and four Sr, its nearest Mg (at first 1.94 Å away) moves by under 0.05 Å on average. At a charge of −1, its nearest Mg (at first 1.94 Å away) moves about 0.15 Å inwards.", "HSE06 often makes so wide a gap too narrow, by a few tenths of an eV or, in the widest, by over 2 eV, so levels may lie further from one edge or both than is given, and one just inside the true gap may be missed."]}, "run_times": {"this_property": ["Our DFT code, r²SCAN single point (9 atoms, 150 k-points): 7 s on 4 vCPUs (Intel Xeon).", "Our DFT code, HSE06 single point with band energies (9 atoms, 60 k-points, bands at 2 k-points): 7 s on 16 vCPUs (Intel Xeon).", "Our DFT code, r²SCAN single point with band energies (9 atoms, 189 k-points, bands at 4 k-points): 6 s on 4 vCPUs (Intel Xeon).", "Our DFT code, r²SCAN DFPT Γ-point phonons, permittivity and Born charges with their ground state (9 atoms, 150 k-points, further k-points of its own for the field's response): 10 s on 16 vCPUs (AMD EPYC).", "pydefect, finite-size charge corrections, 6 runs: 2 to 3 s each on 4 vCPUs, summing to 13 s.", "Its runs, timed or not, include those on the perfect crystal, and the semilocal search for the defect's structures."]}}